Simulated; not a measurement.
{"formula": "Pd2ScF8", "space_group": "C2/m", "property": "band gap", "method": {"name": "HSE06, without phonons or spin–orbit coupling", "program": "dft", "known_error": "In our tests HSE06 left no gap in two magnets that are measured to have one of about 1 eV or more."}, "notes": ["The calculation keeps the crystal's symmetry, so it could miss a gap that needs orbitals or charges to order, or atoms to pair.", "Spin–orbit coupling, which is left out, can open a gap in a partly filled 4d or 5d shell.", "The remaining notes are on the crystal's structure and ground state.", "Without a U, r²SCAN can turn an insulating oxide or halide with moments into a metal.", "r²SCAN can give a metal moments that are too large, or that the real one lacks, and can choose the wrong order."], "values": {"band_gap_eV": 0.0, "sizes_of_the_largest_moments_within_atomic_spheres_μB": {"Pd": 0.31}}, "structure": {"cell": {"a": 9.032, "b": 6.772, "c": 4.881, "beta": 98.42}, "sites": [["Pd", "4i", 0.3772, 0, 0.7456], ["Sc", "2a", 0, 0, 0], ["F", "4i", 0.1588, 0, 0.7525], ["F", "4i", 0.4082, 0, 0.2576], ["F", "8j", 0.118, 0.2083, 0.2397]], "relaxed_in": "r²SCAN", "starting_structure": "a calculated one from the Alexandria database"}, "ground_state": {"method": "r²SCAN", "program": "dft", "energy_above_hull_meV_per_atom": 80, "band_gap_eV": 0.0, "magnetic_order": "antiferromagnetic"}, "notes_on_the_results": {"notes": ["The remaining notes are on the crystal's structure and ground state.", "The ground state's Fermi level lies about 0.5 eV below a gap of about 0.3 eV, with 2 holes between them for every 22 atoms."]}, "run_times": {"this_property": ["HSE06 single point with band energies, 2 runs (22 atoms, 60 k-points, bands at 8 k-points, spin-polarised): 86 s each on 32 vCPUs (AMD EPYC).", "PBEsol+U single point, 2 runs (22 atoms, 12 k-points, spin-polarised): 11 to 14 s each on 4 vCPUs (AMD EPYC).", "PBEsol+U search for the lowest filling of the orbitals (22 atoms, 12 k-points, spin-polarised, light settings): 4.0 min on 4 vCPUs (AMD EPYC).", "Together these used 1.8 vCPU-hours."]}}